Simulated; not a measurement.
{"material": "amorphous Pr₀.₇Be₀.₃O₁.₃₅ on InGaAs₂", "family": "amorphous insulators on silicon, germanium and other cubic channels", "design": {"channel": "InGaAs2", "host": "Pr", "guest": "Be", "share": 0.3, "nitrogen": 0}, "what": "one cell of amorphous Pr₀.₇Be₀.₃O₁.₃₅", "formula": "Be13Pr30O58", "method": "Quenched from the melt with the learned potential PET-MAD, which also gave the vibrations, and relaxed with its cell in r²SCAN (our DFT code). The gap with vibrations is from one snapshot, so its difference from the gap at rest is noisy. A gap is at Γ. It passes over one filled level for every 20 anions, and up to as many empty ones that are spread over fewer than ten atoms. The optical permittivity is from r²SCAN in VASP.", "check_against_measurements": {"summary": "This method failed its check, against internal photoemission from one group on 12 channels and photoemission from seven groups on silicon. Between channels, a change in the insulator's conduction edge over the channel's valence edge was 0.68 eV off (root mean square), where 0.5 was allowed and predicting no change gives 0.70. A change of insulator was 0.69 eV off for electrons, against 0.64, and 0.87 for holes, against 0.92. Without silica, both were about twice as far off as predicting no change. Against internal photoemission, the conduction edges of insulators other than silica lay 0.5 eV too low on silicon, on average, and 0.5 eV too high on germanium. Barriers for holes were 0.7 eV too high on average, and Al₂O₃'s and HfO₂'s on silicon 0.9 to 2.3 eV too high. Nine of the alloy channels weren't compared, SiGe among them. The channel's gap, which the barrier for electrons subtracts, is unchecked, as are the density, the permittivity and the bonds.", "properties": {}}, "known_limit": "Where our DFT code holds a lanthanide's 4f shell in the core, it uses pslibrary's PAW files with an added f projector. That projector was set by agreement with VASP, so a repeat in VASP isn't wholly independent.", "caveats": ["The learned potential treated Pr as La. DFT has Pr with its 4f shell in the core, so the edges leave out any 4f levels.", "By our own rule, a cell is partly crystallised if its cations' strongest Bragg peak is over half a perfect crystal's. Glassy ones have 0.15 to 0.4 of it, and some lie between.", "The hybrid's gaps of these glasses can miss those of real films by about 2 eV either way. Silica's is 9.9 eV against a measured 8.9 (Afanas'ev and Stesmans, 2000)."], "quench_ps": 13.8, "partly_crystallised": false, "density_g_cm3": 5.95, "optical_permittivity_zz": 4.0, "gap_ev": {"r2scan": 4.109, "hse06": 5.071, "dielectric_dependent_pbe0": 5.806, "dielectric_dependent_pbe0_with_vibrations": 5.571}, "cations": {"Be": {"anions_around": 3.385, "median_bond_angstrom": 1.593}, "Pr": {"anions_around": 6.7, "median_bond_angstrom": 2.45}}, "largest_force_left_ev_angstrom": 0.051, "structure_from_learned_potential": {"lattice_angstrom": [[11.476, 0.0, 0.0], [0.0, 11.476, 0.0], [0.0, 0.0, 11.476]], "sites_fractional": [["O", 0.8723, 0.6591, 0.7186], ["Be", 0.3478, 0.44, 0.6812], ["Pr", 0.4081, 0.9125, 0.6582], ["O", 0.6932, 0.5779, 0.8703], ["Be", 0.1668, 0.8615, 0.5786], ["O", 0.2657, 0.8753, 0.9912], ["O", 0.6937, 0.2857, 0.6492], ["Be", 0.1695, 0.6754, 0.2377], ["O", 0.9221, 0.3176, 0.0778], ["O", 0.8143, 0.3413, 0.843], ["Pr", 0.0656, 0.4628, 0.0631], ["O", 0.7765, 0.8722, 0.7529], ["O", 0.7145, 0.5062, 0.2299], ["O", 0.6226, 0.1227, 0.3669], ["Pr", 0.4668, 0.8681, 0.1195], ["Pr", 0.9513, 0.1995, 0.9059], ["O", 0.4975, 0.5414, 0.3084], ["O", 0.158, 0.9311, 0.4475], ["Pr", 0.9717, 0.9622, 0.7237], ["O", 0.1163, 0.8002, 0.2686], ["O", 0.1128, 0.3529, 0.9002], ["Pr", 0.0665, 0.9122, 0.0713], ["O", 0.3834, 0.7733, 0.8228], ["Pr", 0.3701, 0.5092, 0.14], ["O", 0.0371, 0.0514, 0.2297], ["O", 0.3583, 0.1066, 0.5839], ["O", 0.5255, 0.4356, 0.0156], ["O", 0.614, 0.2113, 0.8585], ["O", 0.2702, 0.7683, 0.5535], ["O", 0.4927, 0.3615, 0.503], ["Pr", 0.4209, 0.7016, 0.4193], ["Pr", 0.9604, 0.9206, 0.3719], ["Pr", 0.123, 0.6273, 0.514], ["O", 0.1166, 0.0891, 0.9838], ["O", 0.4484, 0.6772, 0.0661], ["O", 0.5893, 0.0475, 0.6523], ["O", 0.7648, 0.8749, 0.4363], ["Pr", 0.3025, 0.3773, 0.3991], ["O", 0.2654, 0.1723, 0.3598], ["Pr", 0.7854, 0.4749, 0.6889], ["Pr", 0.8543, 0.1688, 0.1948], ["O", 0.1875, 0.9541, 0.6835], ["O", 0.3019, 0.3337, 0.7592], ["O", 0.5729, 0.9138, 0.2974], ["Pr", 0.8222, 0.7325, 0.9128], ["Be", 0.5404, 0.4677, 0.5789], ["O", 0.8187, 0.2648, 0.382], ["Pr", 0.5011, 0.2266, 0.0495], ["Pr", 0.4249, 0.0543, 0.3705], ["Be", 0.7331, 0.2422, 0.7809], ["O", 0.8879, 0.5743, 0.0473], ["Pr", 0.9749, 0.3891, 0.3873], ["Pr", 0.2031, 0.6912, 0.8942], ["O", 0.9472, 0.0411, 0.5303], ["Pr", 0.7364, 0.4282, 0.023], ["O", 0.2702, 0.4885, 0.5845], ["O", 0.2477, 0.6066, 0.331], ["Pr", 0.8536, 0.6621, 0.2266], ["Pr", 0.6639, 0.0092, 0.8528], ["O", 0.7707, 0.9898, 0.2242], ["O", 0.1282, 0.3183, 0.4952], ["O", 0.4027, 0.0692, 0.1612], ["O", 0.665, 0.8866, 0.0254], ["Pr", 0.2455, 0.1232, 0.8398], ["Be", 0.2617, 0.3704, 0.9011], ["O", 0.0773, 0.1717, 0.7303], ["O", 0.3091, 0.2653, 0.9851], ["Be", 0.6193, 0.5874, 0.2815], ["O", 0.9528, 0.4599, 0.5712], ["Pr", 0.495, 0.5873, 0.8779], ["Be", 0.2115, 0.8649, 0.3419], ["Pr", 0.1021, 0.3935, 0.696], ["Be", 0.3574, 0.8845, 0.8958], ["Be", 0.0026, 0.7044, 0.7233], ["Be", 0.6671, 0.834, 0.3507], ["O", 0.9876, 0.5871, 0.3472], ["O", 0.0167, 0.7959, 0.8556], ["O", 0.4233, 0.9977, 0.8621], ["Pr", 0.6165, 0.3411, 0.3288], ["Be", 0.7863, 0.9346, 0.0908], ["O", 0.8538, 0.0377, 0.0097], ["O", 0.883, 0.8254, 0.1054], ["Pr", 0.7211, 0.7536, 0.5916], ["O", 0.2892, 0.5039, 0.932], ["O", 0.6779, 0.262, 0.1441], ["O", 0.1569, 0.3698, 0.2249], ["O", 0.5324, 0.7997, 0.5529], ["Be", 0.6606, 0.0167, 0.2934], ["Pr", 0.7535, 0.1205, 0.5432], ["O", 0.643, 0.5511, 0.5597], ["O", 0.3416, 0.8625, 0.3116], ["O", 0.0331, 0.7953, 0.6038], ["Pr", 0.2154, 0.1803, 0.1645], ["O", 0.4278, 0.3176, 0.2323], ["O", 0.1648, 0.6393, 0.1079], ["Pr", 0.496, 0.2328, 0.6799], ["Pr", 0.1558, 0.1196, 0.5333], ["O", 0.6617, 0.7067, 0.3198], ["O", 0.102, 0.6078, 0.7322], ["O", 0.477, 0.4693, 0.7001], ["O", 0.8156, 0.1218, 0.7597]]}, "structure_after_r2scan": {"lattice_angstrom": [[11.336, 0.092, -0.055], [0.092, 11.708, 0.008], [-0.055, 0.008, 11.086]], "sites_fractional": [["O", 0.8716, 0.6624, 0.7248], ["Be", 0.3449, 0.4373, 0.6836], ["Pr", 0.4094, 0.9132, 0.6557], ["O", 0.6927, 0.5833, 0.8709], ["Be", 0.1664, 0.8604, 0.582], ["O", 0.2699, 0.8748, 0.9954], ["O", 0.6916, 0.2967, 0.6508], ["Be", 0.1634, 0.6716, 0.2397], ["O", 0.9294, 0.3183, 0.0896], ["O", 0.8155, 0.3456, 0.8461], ["Pr", 0.0621, 0.4673, 0.0544], ["O", 0.7781, 0.8777, 0.7529], ["O", 0.7122, 0.5104, 0.2371], ["O", 0.6268, 0.1305, 0.3679], ["Pr", 0.4735, 0.8567, 0.1293], ["Pr", 0.9539, 0.2014, 0.9081], ["O", 0.4909, 0.5286, 0.3126], ["O", 0.1604, 0.929, 0.4492], ["Pr", 0.9731, 0.9627, 0.7268], ["O", 0.1254, 0.8021, 0.2651], ["O", 0.1105, 0.3474, 0.8971], ["Pr", 0.0718, 0.9119, 0.0672], ["O", 0.3904, 0.775, 0.8215], ["Pr", 0.3594, 0.5058, 0.1398], ["O", 0.0425, 0.0554, 0.2294], ["O", 0.3484, 0.1066, 0.5944], ["O", 0.5258, 0.4374, 0.0207], ["O", 0.6133, 0.2139, 0.8627], ["O", 0.2713, 0.7668, 0.5584], ["O", 0.4893, 0.359, 0.5066], ["Pr", 0.4231, 0.692, 0.426], ["Pr", 0.963, 0.9137, 0.3608], ["Pr", 0.1223, 0.6309, 0.5178], ["O", 0.1175, 0.086, 0.9783], ["O", 0.4334, 0.6736, 0.0625], ["O", 0.5903, 0.0532, 0.6448], ["O", 0.7829, 0.8051, 0.3976], ["Pr", 0.2991, 0.3726, 0.3984], ["O", 0.2644, 0.1736, 0.3607], ["Pr", 0.784, 0.4819, 0.6932], ["Pr", 0.8553, 0.1713, 0.2033], ["O", 0.1858, 0.9531, 0.6891], ["O", 0.3015, 0.3269, 0.7536], ["O", 0.5831, 0.9244, 0.3059], ["Pr", 0.82, 0.7376, 0.9199], ["Be", 0.5401, 0.4647, 0.5825], ["O", 0.8235, 0.2737, 0.3862], ["Pr", 0.5025, 0.2275, 0.0541], ["Pr", 0.4294, 0.0579, 0.3684], ["Be", 0.7318, 0.2494, 0.7844], ["O", 0.8844, 0.5775, 0.0478], ["Pr", 0.9758, 0.3992, 0.3779], ["Pr", 0.2123, 0.6914, 0.8996], ["O", 0.9359, 0.0314, 0.5263], ["Pr", 0.7375, 0.4306, 0.0269], ["O", 0.2631, 0.4862, 0.5846], ["O", 0.2485, 0.6045, 0.3335], ["Pr", 0.8425, 0.6648, 0.2335], ["Pr", 0.666, 0.0145, 0.8541], ["O", 0.7827, 0.9936, 0.2373], ["O", 0.119, 0.3141, 0.4909], ["O", 0.4049, 0.0683, 0.1583], ["O", 0.6704, 0.887, 0.0287], ["Pr", 0.2485, 0.1217, 0.8303], ["Be", 0.2604, 0.3643, 0.8977], ["O", 0.0722, 0.1713, 0.7241], ["O", 0.3103, 0.2615, 0.982], ["Be", 0.6015, 0.5847, 0.2664], ["O", 0.9502, 0.4728, 0.5671], ["Pr", 0.4942, 0.5863, 0.8798], ["Be", 0.2205, 0.8625, 0.3451], ["Pr", 0.1, 0.3922, 0.6902], ["Be", 0.3611, 0.8842, 0.8965], ["Be", 0.0032, 0.7062, 0.7326], ["Be", 0.6588, 0.8194, 0.3342], ["O", 0.999, 0.5949, 0.335], ["O", 0.019, 0.7963, 0.8644], ["O", 0.4274, 0.9945, 0.8585], ["Pr", 0.6155, 0.3481, 0.3315], ["Be", 0.7931, 0.9365, 0.0965], ["O", 0.8548, 0.0368, 0.0096], ["O", 0.8872, 0.828, 0.1176], ["Pr", 0.7309, 0.755, 0.5923], ["O", 0.2843, 0.4968, 0.9276], ["O", 0.6826, 0.2669, 0.1453], ["O", 0.1646, 0.3773, 0.2173], ["O", 0.5411, 0.8015, 0.5518], ["Be", 0.6674, 0.0223, 0.2996], ["Pr", 0.7582, 0.1372, 0.5466], ["O", 0.6382, 0.5524, 0.5583], ["O", 0.3542, 0.8607, 0.3208], ["O", 0.0317, 0.7962, 0.6063], ["Pr", 0.214, 0.1815, 0.1592], ["O", 0.428, 0.3124, 0.2347], ["O", 0.1643, 0.6357, 0.1043], ["Pr", 0.4936, 0.2325, 0.6804], ["Pr", 0.1474, 0.116, 0.5252], ["O", 0.6082, 0.7144, 0.273], ["O", 0.0998, 0.6063, 0.7404], ["O", 0.4734, 0.469, 0.7045], ["O", 0.8158, 0.1289, 0.7619]]}, "run_times": ["r²SCAN and HSE06 on the channel's crystal in our DFT code (8 atoms): 279 s on 16 vCPUs (AMD EPYC).", "melt, quench and vibrations of the glass with PET-MAD, 6 runs (101 atoms): 842 to 1,648 s each on 4 vCPUs (AMD EPYC, Intel Xeon).", "r²SCAN relaxation of the glass in our DFT code, 6 runs (101 atoms): 229 to 1,074 s each on 16 vCPUs (AMD EPYC, Intel Xeon).", "levels of the glass in our DFT code, once with HSE06 and twice with dielectric-dependent PBE0, 6 runs (101 atoms): 242 to 368 s each on 16 vCPUs (Intel Xeon).", "melt and quench of the insulator on the channel with PET-MAD, 10 runs (241 atoms): 451 to 1,499 s each on 16 vCPUs (AMD EPYC, Intel Xeon).", "r²SCAN relaxation of the stack in our DFT code, 10 runs (241 atoms): 397 to 1,358 s each on 16 vCPUs (AMD EPYC, Intel Xeon)."]}